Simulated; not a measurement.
{"formula": "KNd2CuS4", "space_group": "Cmcm", "property": "lattice thermal conductivity", "of": {"temperature_K": 300}, "method": {"name": "the phonons' Boltzmann equation with three-phonon, four-phonon and isotope scattering, and wave-like tunnelling between branches, on forces from r²SCAN", "program": "Our DFT code, phono3py 4.13 and FourPhonon 1.3, with our own scripts for the force constants", "known_error": "In our test of r²SCAN near 300 K on 44 crystals that are bonded in three dimensions, it lay typically 13% above single crystals' measured values and 50% above polycrystals', and one in ten was off by a factor of 2."}, "notes": ["The conductivity is a mean over directions, for the perfect lattice as it is at 0 K, whether or not that survives to this temperature.", "The force constants were fitted to the forces in 86 randomly displaced supercells, with Born charges found by perturbation theory in our DFT code with r²SCAN.", "The strongest bonds set the cubic forces' share, which says little of a loosely held atom.", "The carriers' medians are weighted by the heat that each mode carries, and that of the free path needn't be the product of the other two. These medians follow whichever modes still carry the heat, so more scattering can raise them.", "Branches are counted from the lowest at each wavevector.", "The phonons' mesh has 750 wavevectors, and a listed mode's share of the heat is that of all its equivalent wavevectors together. The modes nearest Γ also stand for the longer waves that the mesh misses, so their shares, and those of the lowest frequencies, depend on the mesh. The four-phonon rates are sampled at random, so the lifetime and share of a mode that is scattered mostly that way can be far off.", "Tunnelling between branches is in the conductivity, and is left out of the shares of the heat and of the medians.", "The 4f levels of Nd, which scatter phonons and hold heat in a real crystal, are left out.", "An element's sites are numbered in the order in which the structure lists them.", "Wavevectors q are in the reciprocal axes of the conventional cell.", "Our tests of these vibrations against measurement had no crystal with a partly filled 4f shell in the core.", "The remaining notes are on the crystal's structure and ground state.", "Nd is calculated as trivalent, with its 4f electrons held in the core, so their moment and levels are left out. Its PAW file is pslibrary's, regenerated with an added f projector that was set by agreement with VASP.", "r²SCAN puts Cu's and Ag's filled d levels too high, so such a compound's gap is typically 0.6 to 1.1 eV too narrow, and can close."], "values": {"conductivity_W_per_m_K": 2.1, "conductivity_by_axis_W_per_m_K": {"a": 2.9, "b": 1.5, "c": 1.8}, "isotopically_pure_conductivity_W_per_m_K": 2.1, "conductivity_in_100_nm_grains_W_per_m_K": 1.5, "conductivity_by_axis_within_one_100_nm_grain_W_per_m_K": {"a": 2.3, "b": 1.0, "c": 1.2}, "frequency_below_which_heat_is_carried_in_100_nm_grains_cm-1": {"50%": 51, "90%": 126}, "percent_of_heat_by_the_lowest_three_branches_in_100_nm_grains": 56, "lattice_thermal_diffusivity_mm2_per_s": 1.3, "isochoric_heat_capacity_MJ_per_m3_K": 1.57, "heat_carriers": {"median_free_path_nm": 28, "median_speed_km_per_s": 2.2, "median_lifetime_ps": 12, "percent_of_heat_capacity_that_carries_half_the_heat": 0.84}, "frequency_below_which_heat_is_carried_cm-1": {"50%": 43, "90%": 100}, "percent_of_heat_by_frequency_cm-1": {"0 to 20": 16, "20 to 40": 31, "40 to 60": 28, "60 to 80": 10, "80 to 100": 5, "100 to 120": 2, "120 to 140": 3, "140 to 160": 1, "over 160": 5}, "percent_of_heat_by_branch": {"1": 25, "2": 22, "3": 18, "4": 9, "5": 7, "6": 2, "7 to 48": 17}, "modes_that_carry_the_most_heat": [{"branch": 3, "at": "q = (0, 0, 1/5)", "equivalent_wavevectors": 2, "frequency_cm-1": 22, "speed_km_per_s": 4.4, "lifetime_ps": 59, "percent_of_heat": 2.8}, {"branch": 3, "at": "q = (0, 1/5, 0)", "equivalent_wavevectors": 2, "frequency_cm-1": 20, "speed_km_per_s": 4.1, "lifetime_ps": 65, "percent_of_heat": 2.8}, {"branch": 1, "at": "q = (0, 1/5, 1/5)", "equivalent_wavevectors": 4, "frequency_cm-1": 15, "speed_km_per_s": 2.2, "lifetime_ps": 97, "percent_of_heat": 2.1}, {"branch": 3, "at": "q = (0, 1/5, 1/5)", "equivalent_wavevectors": 4, "frequency_cm-1": 29, "speed_km_per_s": 3.8, "lifetime_ps": 30, "percent_of_heat": 2.0}, {"branch": 2, "at": "q = (1/15, 1/5, 0)", "equivalent_wavevectors": 4, "frequency_cm-1": 18, "speed_km_per_s": 2.5, "lifetime_ps": 64, "percent_of_heat": 1.9}, {"branch": 2, "at": "q = (1/15, 0, 1/5)", "equivalent_wavevectors": 4, "frequency_cm-1": 21, "speed_km_per_s": 2.8, "lifetime_ps": 49, "percent_of_heat": 1.9}, {"branch": 3, "at": "q = (1/15, 0, 0)", "equivalent_wavevectors": 2, "frequency_cm-1": 27, "speed_km_per_s": 4.8, "lifetime_ps": 26, "percent_of_heat": 1.9}, {"branch": 2, "at": "q = (1/15, 1/5, 1/5)", "equivalent_wavevectors": 8, "frequency_cm-1": 24, "speed_km_per_s": 2.7, "lifetime_ps": 31, "percent_of_heat": 1.9}], "heat_capacity_weighted_anharmonic_linewidth_percent_of_frequency": 3.1, "cubic_forces_at_classical_thermal_displacements_percent_of_harmonic": 21, "four_phonon_percent_of_heat_carrying_phonons_scattering": 16, "tunnelling_percent_of_conductivity": 8}, "structure": {"cell": {"a": 4.067, "b": 13.876, "c": 14.003}, "sites": [["K", "4c", 0, 0.1068, 0.25], ["Nd", "8f", 0, 0.3652, 0.0622], ["Cu", "4c", 0, 0.8371, 0.25], ["S", "4a", 0, 0, 0], ["S", "4c", 0, 0.4294, 0.25], ["S", "8f", 0, 0.2634, 0.6159]], "relaxed_in": "r²SCAN", "starting_structure": "a measured one from the Crystallography Open Database"}, "ground_state": {"method": "r²SCAN", "program": "our DFT code", "energy_above_hull_meV_per_atom": 0, "magnetic_order_without_4f_moments": "none"}, "notes_on_the_results": {"notes": ["The conductivity would be 23% higher without four-phonon scattering, and 1% lower in the relaxation-time approximation.", "Our own correction for the longest sound waves, which phono3py's mesh samples poorly, gives 11% of the conductivity.", "The grains' walls are taken to scatter every phonon. The conductivity in grains includes 0.17 W/(m K) of tunnelling, which was calculated again with the walls' scattering added to the modes' widths. The values by axis within one grain include tunnelling.", "Tunnelling isn't calculated again for the mean values without four-phonon scattering and with one isotope of each element, but is held at 0.17 W/(m K).", "By the fitted force constants, the lowest optical mode at Γ is 35 cm⁻¹, moving the atoms mostly along b, with 61% of its kinetic energy on Nd, 28% on S (15% on S1 and 11% on S3) and 11% on K; and the lowest mode of the waves that double the cell, at q = (0, 0, 1/2), is 25 cm⁻¹, moving the atoms mostly along b, with 60% of its kinetic energy on Nd and 25% on S (11% on S3). Under 40 cm⁻¹ the fit can be off by tens of cm⁻¹, and can hide a weak instability. A mode can be low because its atoms are heavy, so these shares needn't show which atom is held most loosely.", "A separate calculation of its harmonic spectrum, by frozen waves, found no imaginary mode at its own wavevectors."]}, "run_times": {"this_property": ["Drawing of randomly displaced supercells: 2 s on 4 vCPUs (AMD EPYC).", "Our DFT code, r²SCAN single point, 88 runs: from 13 s (80 atoms, 2 k-points) to 77 s (80 atoms, 16 k-points) on 16 vCPUs, summing to 36 min.", "Our DFT code, r²SCAN single point, 2 runs (48 atoms, 4 k-points): 39 s each on 4 vCPUs (AMD EPYC).", "Our DFT code, r²SCAN DFPT permittivity and Born charges with their ground state (16 atoms, 80 k-points, 320-point k-mesh for the field's response in a reduced basis): 7.0 min on 16 vCPUs (AMD EPYC).", "phono3py and FourPhonon, phonon Boltzmann transport with three-phonon scattering and randomly sampled four-phonon processes, after a fit of force constants to given forces (16 atoms, 750 three-phonon q-points): 6.8 min on 16 vCPUs (Intel Xeon).", "Together these used 13 vCPU-hours."]}}